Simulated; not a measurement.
{"formula": "Cs4LaI7", "space_group": "C2/m", "property": "relaxed structure and formation energy", "method": {"name": "r²SCAN+rVV10", "program": "our DFT code"}, "notes": ["A learned potential took the relaxation's first steps, and DFT finished it. No distortion of lower symmetry was looked for, except any that an order of spins or orbitals brings, so the crystal may be unstable against one.", "The values with spin–orbit coupling rest on a further run, with no atom moved. All the others leave it out. In our tests on six compounds, our DFT code and VASP differed by 0.01 eV per atom on average in the coupling's effect on the formation energy.", "The hull is built from a list of measured and predicted phases of these elements, in the same method. Most of those were relaxed by a learned potential and then loosely by DFT, which in a few left the potential's cell as it was.", "A label such as Cs1 counts that element's sites, in the structure's order.", "The formation energy is relative to bcc Cs, double hcp La and solid I₂.", "The gap of a halide in r²SCAN+rVV10 is typically 25 to 35% too narrow, by our tests.", "With spin–orbit coupling a gap in r²SCAN+rVV10 is usually too narrow, so it needn't be nearer the real one than the gap without."], "caution": "Some of these results are doubtful; see the notes after them.", "structure": {"cell": {"a": 18.94, "b": 6.355, "c": 12.741, "beta": 123.29}, "sites": [["Cs", "4i", 0.2699, 0, 0.6664], ["Cs", "4i", 0.4271, 0, 0.2351], ["La", "2a", 0, 0, 0], ["I", "2b", 0, 0.5, 0], ["I", "4i", 0.0807, 0, 0.288], ["I", "4i", 0.1764, 0, 1.0313], ["I", "4i", 0.3585, 0, 0.4564]], "relaxed_in": "r²SCAN+rVV10", "before_relaxation": {"source": "a calculated one from the Alexandria database", "space_group": "C2/m", "cell": {"a": 19.38, "b": 6.357, "c": 12.982, "beta": 105.97}, "sites": [["Cs", "4i", 0.2474, 0, 0.6751], ["Cs", "4i", 0.4853, 0, 0.2947], ["La", "2a", 0, 0, 0], ["I", "2b", 0, 0.5, 0], ["I", "4i", 0.115, 0, 0.2261], ["I", "4i", 0.1168, 0, 0.8714], ["I", "4i", 0.3528, 0, 0.46]]}}, "values": {"formation_energy_eV_per_atom": -1.738, "energy_above_hull_meV_per_atom": 68, "cohesive_energy_eV_per_atom": 3.2, "band_gap_eV": 2.9, "gap_is_direct": false, "least_direct_gap_eV": 2.96, "density_g_per_cm3": 4.04, "volume_Å3_per_atom": 53.42, "magnetic_order": "none", "formation_energy_with_spin_orbit_eV_per_atom": -1.724, "band_gap_with_spin_orbit_eV": 2.71, "least_direct_gap_with_spin_orbit_eV": 2.72, "dimensions_of_bonding": 3, "is_polar": false, "nearest_neighbours_Å": {"La–I": 3.11, "Cs–I": 3.7}, "neighbours": {"Cs1": "9 I (7 at 3.78 to 4.14 and 2 at 4.66 Å)", "Cs2": "8 I at 3.70 to 4.26 Å", "La": "6 I (2 at 3.11, 2 at 3.14 and 2 at 3.18 Å) [LaI₆ octahedron]", "I1": "2 La at 3.18 Å (180° apart) and 4 Cs (2 at 3.93 and 2 at 4.09 Å)", "I2": "1 La at 3.11 Å and 5 Cs (2 at 4.08, 2 at 4.11 and 1 at 4.14 Å)", "I3": "1 La at 3.14 Å and 5 Cs (1 at 3.97, 2 at 4.26 and 2 at 4.66 Å)", "I4": "5 Cs at 3.70 to 3.86 Å"}, "lowest_mixture_of_other_formulas": [{"formula": "Cs3LaI6", "space_group": "P4_2/m", "share_of_atoms": 0.833, "formation_energy_eV_per_atom": -1.806, "structure_is_from": "the Materials Project"}, {"formula": "CsI", "space_group": "Pm-3m", "share_of_atoms": 0.167, "formation_energy_eV_per_atom": -1.802, "structure_is_from": "the Materials Project"}], "energy_above_that_mixture_meV_per_atom": 68}, "notes_on_the_results": {"notes": ["The crystal's relaxation moved far from the starting structure.", "Through its 6 I, La shares corners with 2 La (La–I–La 180°). That count leaves out Cs.", "No moments survive from a start with parallel spins.", "The band gap is indirect, from a point near k = (0, 0.43, 0) to the zone-boundary point k = (0, 0, 0.5). The least direct gap lies at Γ. Here k is in the reciprocal axes of the conventional cell."], "on_the_method": {"known_error": "On compounds with a large volume per atom in our tests, it missed measured formation enthalpies by 0.06 eV per atom and volumes by 1.7% on average. Its competing phases and elements may have used any of our builds. Put on one zero, their energies agreed within 0.13 meV per atom in nine of ten, but about one magnetic run in fifty ended in another state."}}, "run_times": {"relaxation_and_ground_state": ["The learned potential PET-MAD, first guess at the structure, which DFT may not use (12 atoms): 7 s on 4 vCPUs (AMD EPYC).", "Our DFT code, r²SCAN+rVV10 single point, 2 runs (12 atoms): 20 s (12 k-points) and 32 s (16 k-points, spin-polarised) on 4 vCPUs (Intel Xeon).", "Our DFT code, r²SCAN+rVV10 relaxation, 3 runs (12 atoms): from 13 s (60 k-points, 2 steps) to 37 s (16 k-points, 11 steps) on 16 vCPUs (Intel Xeon), summing to 64 s.", "Our DFT code, r²SCAN+rVV10 single point with band energies, 2 runs (12 atoms, 24 k-points): 10 s (bands at 19 k-points) and 28 s (bands at 63 k-points) on 16 vCPUs (Intel Xeon).", "Our DFT code, r²SCAN+rVV10+SOC single point with band energies, 2 runs (12 atoms, 12 k-points): 31 s (bands at 10 k-points) and 40 s (with a search for the band edges over many further k-points) on 16 vCPUs (Intel Xeon).", "Together these used 50 vCPU-minutes."]}}